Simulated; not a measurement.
{"step": "Ru(C6H6)(chd)* → Ru(cyclo[CCHCHCHCHCH])(chd)* + H*", "covered_by": "chd*, 2 in the cell, or 1.2 a nm²", "abbreviations": {"chd": "1,3-cyclohexadiene, C6H8", "C6H6": "benzene, C6H6"}, "face": "Ru(10-15)", "about": "Part of a network of reactions for the thermal atomic layer deposition of Ru on itself. The slab was cut from the crystal at rev-vdW-DF2's lattice (a = 2.711, c = 4.276 Å), and is 7.2 Å thick, with its lowest 50% of atoms held. It has narrow (0001) terraces, between steps of both close-packed sorts. In rev-vdW-DF2's tests of this slab with Cl, CO and an adatom, a finer k-mesh than the energies' moved an energy of adsorption by up to 0.01 eV (0.6%), a wider cell (where the site was the same) by 0.01 eV (0.6%), and more held layers by 0.13 eV (7.0%), where the percentages are of those energies' mean size.", "method": "Plane-wave PAW DFT in our DFT code. rev-vdW-DF2 made the structures and vibrations, from starts that learned potentials proposed, and r²SCAN+rVV10, optB88-vdW and RPBE are single points on those structures. optB88-vdW is close kin to rev-vdW-DF2, so their agreement shows little. RPBE has no dispersion, so it binds large fragments too weakly, to the slab and to each other. A star marks what is adsorbed. Energies are electronic, with no zero-point energy unless they say so. PET-MAD ran with D3 dispersion. The slab is Ru100, with its lowest 50 atoms held, in a cell of 1.69 nm² by 25 Å, with a dipole correction. Its k-mesh is 2×2 shifted for structures and 2×2 shifted for energies, which are extrapolated from a Gaussian smearing of 0.2 eV. Each energy had a search for lower electronic states. rev-vdW-DF2's also tested for a magnet, and the other methods have spin only where it found one. In a bond or a structure the slab's atoms are marked (s) and the layer's (l), and z is from the slab's highest atom under the layer alone. Atoms count as bonded within 1.22 times the sum of their covalent radii plus 0.1 Å, and hollows of different stacking aren't told apart. Wavenumbers are with the slab held still, so by the reduced mass the stretch of a bond to one of its atoms is too low, by up to about half where that atom is much the lighter. The layer is held still too, so the stretch of a heavy atom's bond to one of its light atoms can be several times too low. The layer's copies are spectators, and whatever the equation names is added to them. Every structure has that same count, which stay whole on the slab but are arranged anew, and its energy is taken against the layer alone, as its own search arranged it, which needn't be the lowest way. What is added can squeeze the spectators into the rest of a small cell, which can cost more than on a wide face at this coverage. Only a metal atom that is added, bare or in a complex, may bond to spectators, and not if one of its ligands is their like. Any other bond to one counts as another species, and so as another step. Whether such a layer would form, or last at a process's temperature, isn't tested here. Each reactant and product is at its lowest found, in a cell of its own with the whole layer. But Ru(C6H6)(chd)* was sought by landing the free molecule, so a lower form may lie behind a barrier. A path may pass through such a form, and the values still count from the given one.", "the_layer_alone_in_rev-vdW-DF2": {"copies_by_their_bonds": {"C to 1 Ru (×4)": 2}}, "search": "The learned potential PET-MAD began 18 scans and 40 guesses with the bonds half made, tried tops in 64 further arrangements of the spectators, and refined the lowest. DFT tried 2 of its lowest paths, and a lower one may exist. Moves between sites, of the spectators too, are taken to be faster than the step.", "known_errors": ["Against 15 barriers of small molecules on Ru, Rh, Ir and NiAl, derived from measurements (three are those of functionals that match molecular beams, one of them RPBE), the mean absolute error was 0.41 eV (46% of the mean size) in rev-vdW-DF2, 0.50 (55%) in r²SCAN+rVV10, 0.35 (39%) in optB88-vdW and 0.16 (18%) in RPBE. On average rev-vdW-DF2 put the 7 from the gas 0.56 eV (77%) too low, the 5 splittings on the surface 0.29 eV (31%) too low and the 3 recombinations 0.28 eV (22%) too high. In rev-vdW-DF2, 29 differences between them of over 0.2 eV (0.87 on average) were 58% off, and 86% had the right sign. So rev-vdW-DF2 missed our pass mark (0.2 eV and 25%, with differences under 50% off and 85% right in sign). RPBE met it. Trends between faces are barely tested. No measured case had a halogen, a precursor or a large ligand, or was on Mo or a silicide.", "In all 26 whole reactions that were checked against tabulated enthalpies (of metal halides, carbonyls and RuO₄), all four methods put the way from the gaseous precursor to the film too far uphill, by a mean 1.6 to 1.9 eV a molecule (47% to 57% of the mean size). Their spread doesn't show this error, and how it's shared among the steps is unknown.", "That check is of clean faces. Among spectators only two values were checked, water's binding among O on Ru and CO's barrier to burning among O on Rh (with 0.44 of a layer, against the measured 0.5), and the mean absolute error was 0.18 eV (20% of the mean size) in rev-vdW-DF2, 0.33 (37%) in r²SCAN+rVV10, 0.18 (21%) in optB88-vdW and 0.27 (30%) in RPBE. These are too few for a pass.", "A lower arrangement may exist. A fragment that is no step's reactant has seldom had such a start.", "Of 161 random states and tops on covered faces, a search twice as long from another seed found one lower by over 0.1 eV for 29 (18%), by 1.12 eV at most, and only a higher one for 25. It found one for 1 of the 2 that had none.", "In 14 random cases with no spin in the narrower cells, VASP's r²SCAN+rVV10 gave the saddles' heights over their two ends within 0.008 eV of this program's on average (1.0% of their mean size), and 0.04 eV at worst."], "outcome": "The top is a saddle that was converged on DFT's forces, with a negative curvature along its mode. DFT relaxations from its two sides gave the structures before and after it. Those could stop at 0.05 eV/Å, so either may be a shelf and no true minimum.", "top_above_the_reactants_eV": {"covered": {"rev-vdW-DF2": 0.67, "r²SCAN+rVV10": 0.7, "optB88-vdW": 0.78, "RPBE": 1.06, "range": "0.39 eV, 49% of their mean size (0.11 eV without RPBE)"}, "clean": {"rev-vdW-DF2": 0.24, "r²SCAN+rVV10": 0.24, "optB88-vdW": 0.28, "RPBE": 0.28}}, "top_above_the_free_molecule_eV": {"covered": {"rev-vdW-DF2": -2.59, "r²SCAN+rVV10": -3.05, "optB88-vdW": -2.3, "RPBE": 0.85, "range": "3.90 eV, 177% of their mean size (0.75 eV without RPBE)", "signs": "differ, but only by RPBE's"}, "clean": {"rev-vdW-DF2": -3.84, "r²SCAN+rVV10": -4.44, "optB88-vdW": -3.51, "RPBE": -0.75}}, "rise_of_the_top_from_the_clean_face_eV": {"rev-vdW-DF2": 1.25, "r²SCAN+rVV10": 1.39, "optB88-vdW": 1.21, "RPBE": 1.6, "range": "0.39 eV, 29% of their mean size (0.18 eV without RPBE)", "signs": "agree"}, "entrance": "PET-MAD pressed the molecule through the layer onto the slab and lifted it off in several ways, and DFT relaxed only the highest point of the lowest one or two, with the height of its centre held and springs that keep its bonds from stretching far, which can raise it. A point whose layer then moved by over 0.8 Å is passed over, so the easiest way in may be lower. It lay 5.4 Å from the slab, and at -0.14 eV against the free molecule in rev-vdW-DF2. So no clear barrier over the gas was seen, but the potential may hide one further in. The layer moved by up to 0.4 Å in that relaxation, so a point further in may lie higher.", "rates": {"about": "By transition-state theory, at kT/h over the highest in free energy of the top and the two sides, with no tunnelling, diffusion or count of equivalent paths. Where two fragments meet, a constant is per site, and is to be multiplied by both coverages. The adsorbate's atoms vibrate harmonically on a rigid slab, with imaginary modes and those under 50 cm⁻¹ raised to that, which understates the entropy of what is loosely bound. They leave out the layer's own vibrations and the entropy of its arrangements. The products apart have no energy here, so no rise to them is counted.", "°C": [200, 300, 400], "forward": {"rev-vdW-DF2_zero_point_change_to_the_top_eV": -0.19, "rev-vdW-DF2_prefactor_over_the_top_at_300_°C_per_s": "5.0e+12", "log10_rate_constant_per_s": {"rev-vdW-DF2": [7.5, 8.5, 9.2], "r²SCAN+rVV10": [7.2, 8.2, 8.9], "optB88-vdW": [6.4, 7.5, 8.4], "RPBE": [3.3, 5.0, 6.2], "range": [4.2, 3.5, 3.0], "range_without_RPBE": [1.1, 1.0, 0.8]}}, "from_the_gas": {"about": "Of an ideal gas that is trapped at every collision, and then either leaves or takes this step, on 15 sites a nm². It assumes a free way to where the path begins, which may be a ready hole in the layer, so the real chance may be orders of magnitude lower.", "collisions_per_site_and_s_at_10_Pa": [5000.0, 4600.0, 4200.0], "log10_chance_per_collision_if_the_way_in_is_free": {"rev-vdW-DF2": [0.0, 0.0, 0.0], "r²SCAN+rVV10": [0.0, 0.0, 0.0], "optB88-vdW": [0.0, 0.0, 0.0], "RPBE": [-12.3, -11.1, -10.2], "range": [12.3, 11.1, 10.2], "range_without_RPBE": [0.0, 0.0, 0.0]}}}, "in_rev-vdW-DF2": {"apart": {"Ru(C6H6)(chd)*": "Ru to 5 Ru; C to 1 Ru (×7)", "H*": "H to 3 Ru"}, "along_the_path": {"before": {"eV_against_the_top_on_the_structures_mesh": -0.41, "parting_C24–H25_Å": 1.14, "bonded": "Ru to 5 Ru; C to 2 Ru (×2); C to 1 Ru (×4); H to 1 Ru"}, "top": {"eV_against_the_top_on_the_structures_mesh": 0.0, "parting_C24–H25_Å": 1.66, "bonded": "Ru to 5 Ru; C to 2 Ru (×2); C to 1 Ru (×4); H to 1 Ru"}, "after": {"eV_against_the_top_on_the_structures_mesh": -0.49, "parting_C24–H25_Å": 2.7, "bonded": "Ru to 5 Ru; C to 1 Ru (×5); C to 2 Ru; H to 3 Ru"}}, "at_the_top": {"bonds_to_the_slab_Å": {"Ru1–Ru(s)": [2.65, 2.69, 2.75, 2.79, 2.81], "C16–Ru(s)": [2.38, 2.52], "C18–Ru(s)": [2.17], "C20–Ru(s)": [2.27], "C22–Ru(s)": [2.19], "C24–Ru(s)": [2.1, 2.17], "H25–Ru(s)": [1.63], "C26–Ru(s)": [2.26]}, "own_bonds_Å": {"Ru1–C2": 2.19, "Ru1–C4": 2.19, "C2–C4": 1.43, "Ru1–C6": 2.26, "C4–C6": 1.43, "C6–C8": 1.52, "C8–C11": 1.54, "Ru1–C14": 2.23, "C2–C14": 1.43, "C11–C14": 1.52, "C16–C18": 1.43, "C18–C20": 1.44, "C20–C22": 1.48, "C22–C24": 1.45, "Ru1–C26": 2.36, "C16–C26": 1.46, "C24–C26": 1.49, "Ru1–H27": 1.88, "C26–H27": 1.15}, "bader_charge_e": -0.83, "bader_charges_e": {"Ru1": 0.31, "C2": -0.11, "C4": -0.13, "C6": -0.11, "C8": 0.05, "C11": 0.05, "C14": -0.11, "C16": -0.13, "C18": -0.11, "C20": -0.14, "C22": -0.14, "C24": -0.23, "C26": -0.19}, "work_function_eV": {"the_layer_alone": 4.21, "with_it": 3.61}, "wavenumbers_cm-1": "594i 70 75 84 112 129 134 144 158 203 237 258 273 298 301 329 354 413 417 448 483 519 537 540 564 573 592 716 770 776 784 805 809 822 833 837 855 872 885 890 930 962 976 988 1001 1013 1029 1085 1091 1112 1114 1159 1207 1213 1220 1238 1274 1284 1304 1308 1371 1375 1395 1400 1409 1439 1451 1936 2384 2514 2836 2888 2897 2911 2942 2949 2961 2999 3022 3041 3066", "to_the_nearest_spectators_Å": ["H15–H(l) 2.24", "H25–C(l) 2.59"], "structure_Å": "Ru1 0.00 0.00 0.84; C2 -1.49 1.14 1.97; H3 -2.30 1.67 1.46; C4 -0.21 1.76 2.14; H5 -0.02 2.79 1.79; C6 0.79 0.94 2.74; H7 1.82 1.33 2.73; C8 0.45 0.05 3.92; H9 0.48 0.66 4.84; H10 1.23 -0.72 4.05; C11 -0.93 -0.60 3.74; H12 -1.62 -0.30 4.56; H13 -0.86 -1.70 3.81; C14 -1.56 -0.21 2.42; H15 -2.45 -0.77 2.13; C16 2.68 -1.80 1.82; H17 2.85 -0.95 2.49; C18 3.53 -2.93 1.98; H19 4.37 -2.87 2.68; C20 3.23 -4.18 1.33; H21 3.73 -5.09 1.69; C22 1.90 -4.34 0.71; H23 1.38 -5.31 1.00; C24 1.06 -3.18 0.47; H25 -0.49 -3.49 0.97; C26 1.40 -1.88 1.12; H27 0.50 -1.56 1.77; Ru(s) -0.67 1.04 -1.50; Ru(s) 0.64 -1.35 -1.52; Ru(s) -1.98 -1.25 -0.71; Ru(s) 1.36 2.10 -0.16; Ru(s) 2.58 -0.35 -0.06; Ru(s) 4.09 -2.64 -0.09; Ru(s) 1.97 -3.77 -1.40; Ru(s) -0.65 -3.62 -0.65; H(l) -4.42 0.20 2.56; C(l) -2.73 -3.85 2.22"}}, "doubts": ["Some of these results are doubtful; see the notes after them."], "notes_on_the_results": {"doubts": ["Ru(C6H6)(chd)* has a ring that lies on the surface, and holds its Ru by only one carbon, so it's well on the way to splitting.", "Ru(C6H6)(chd)* on the clean face has a ring that lies on the slab, and holds its Ru by only one carbon, so it's well on the way to splitting.", "In rev-vdW-DF2 2 of 4 starts of Ru(C6H6)(chd)* on the clean face didn't stay as they were. The lowest of those became Ru(chd)* + C6H6*, 0.92 eV below the given state, which may be short-lived."]}, "run_times": ["a search for a fragment's layers with the learned potential PET-MAD (198 atoms): 7,000 s on 16 vCPUs (AMD EPYC).", "anneals by molecular dynamics, and relaxations with a learned potential, and not DFT (128 atoms): 88 s on one shared H100.", "relaxations with a learned potential, and not DFT (128 atoms): 2 s on one shared H100.", "rev-vdW-DF2 relaxation of a slab in our DFT code, 4 runs (128 atoms): 254 to 761 s each on 16 vCPUs (AMD EPYC).", "rev-vdW-DF2 single point on a slab in our DFT code, with a search for lower electronic states, 3 runs (128 to 155 atoms): 129 to 1,182 s each on 16 vCPUs (AMD EPYC, Intel Xeon).", "a search for a fragment's poses with the learned potential PET-MAD (127 atoms): 1,795 s on 16 vCPUs (AMD EPYC).", "a search for a step's saddles with the learned potential PET-MAD, 2 runs (127 to 155 atoms): 1,588 to 2,308 s each on 16 vCPUs (AMD EPYC, Intel Xeon).", "a search for a fragment's poses among spectators with the learned potential PET-MAD (155 atoms): 2,816 s on 16 vCPUs (AMD EPYC).", "rev-vdW-DF2 search for a saddle and its ends in our DFT code, with the learned potential PET-MAD choosing the steps (155 atoms): 1,943 s on 16 vCPUs (AMD EPYC).", "r²SCAN+rVV10 single point on a slab in our DFT code, with a search for lower electronic states, 2 runs (128 to 155 atoms): 284 to 448 s each on 16 vCPUs (AMD EPYC).", "optB88-vdW single point on a slab in our DFT code, with a search for lower electronic states, 2 runs (128 to 155 atoms): 92 to 104 s each on 16 vCPUs (AMD EPYC).", "RPBE single point on a slab in our DFT code, with a search for lower electronic states, 2 runs (128 to 155 atoms): 68 to 75 s each on 16 vCPUs (AMD EPYC).", "rev-vdW-DF2 force constants of an adsorbate by finite differences in our DFT code, 5 runs (155 atoms): 1,247 to 2,020 s each on 16 vCPUs (AMD EPYC, Intel Xeon)."]}